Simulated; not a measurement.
{"formula": "TbN", "space_group": "Fm-3m", "property": "refractive index and optical absorption", "method": {"name": "r²SCAN by independent particles, moved to HSE06's gap, without excitons, local fields, phonons or spin–orbit coupling", "program": "our DFT code"}, "notes": ["The 4f electrons of Tb are held in the core, so every transition from or to them is missing, and the real crystal can absorb light below these onsets.", "The onsets share the error of HSE06's gap. In our tests on six semiconductors with 4f electrons in the core, HSE06's gap was narrower than the measured one, mostly an edge of absorption, by 0.35 eV on average and by up to 0.6.", "The remaining notes are on the crystal's structure and ground state.", "Tb is calculated as trivalent, with its 4f electrons held in the core, so their moment and levels are left out. Its PAW file is pslibrary's, regenerated with an added f projector that was set by agreement with VASP."], "caution": "Some of these results are doubtful; see the notes after them.", "structure": {"cell": {"a": 4.926}, "sites": [["Tb", "4a", 0, 0, 0], ["N", "4b", 0.5, 0.5, 0.5]], "relaxed_in": "r²SCAN", "starting_structure": "a measured one from the Crystallography Open Database"}, "values": {"refractive_index_at_long_wavelengths": 3.13, "electronic_permittivity": 9.81, "refractive_index_at_589_nm": 2.88, "abbe_number": null, "onset_of_direct_absorption_at_1_per_μm_eV": 1.16, "onset_above_band_gap_eV": 0.37, "onset_of_direct_absorption_at_10_per_μm_eV": 1.29, "direct_absorption_at_589_nm_per_μm": 22, "efficiency_of_an_ideal_solar_cell_0.5_μm_thick_by_direct_absorption_percent": 19.4}, "ground_state": {"method": "r²SCAN", "program": "our DFT code", "energy_above_hull_meV_per_atom": 0, "magnetic_order_without_4f_moments": "none"}, "notes_on_the_results": {"notes": ["Every transition is moved up by 0.54 eV, which makes the least direct gap 1.16 eV, as in HSE06. The band gap in HSE06 is 0.79 eV, and without phonons nothing is absorbed between the two.", "The transition across r²SCAN's least direct gap, at X, is allowed: its Kane energy 2|p|²/m is 3.24 eV, as a mean over polarisations. That is summed over the 2 transitions within about 0.03 eV of the lowest.", "Up to 8 eV, the mean ε₂, smoothed, has a peak of 6.6 at 1.5 eV.", "Light of 589 nm lies above the direct gap, so the index there is the real part of a complex one, which we haven't tested and which can change fast with the wavelength. The index doesn't rise from 656 nm to 486, where it is 3.01 and 2.71, so it has no Abbe number.", "Sunlight (AM1.5G) offers 54.8 mA/cm² above the band gap of 0.79 eV, of which a film 500 nm thick on a mirror, with no reflection at its front, absorbs 41.7 by direct transitions. With only the radiative loss of a perfect absorber with that gap, a film's efficiency would be 19.4%.", "The remaining notes are on the crystal's structure and ground state.", "In r²SCAN, a gap as narrow as this crystal's is often half the real one, or less."], "on_the_method": {"known_error": "We have no test with 4f electrons held in the core, and in our tests on 54 other crystals with direct gaps over 1.2 eV, it missed the refractive index measured below the gap by 3% on average."}}, "run_times": {"this_property": ["Our DFT code, HSE06 single point with band energies (2 atoms, 8×8×8 k-mesh, bands at 1 k-point): 10 s on 16 vCPUs (AMD EPYC).", "Our DFT code, r²SCAN single point with independent-particle optics, 2 runs (2 atoms, 10×10×10 k-mesh): 3 s (1 k-point for the optics, 9 empty bands) and 5 s (13 empty bands) on 4 vCPUs (AMD EPYC).", "Together these used 3.2 vCPU-minutes."]}}